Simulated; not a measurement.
{"material": "VSi₂ on α-Ga₂O₃(0001)", "family": "contacts to zinc oxide and gallium oxide", "design": {"semiconductor": "alpha-Ga2O3", "face": "(0001)", "contact": "VSi2"}, "name": "VSi₂ on α-Ga₂O₃(0001)", "semiconductor": "alpha-Ga2O3", "semiconductor_face": "(0001)", "contact": "VSi2", "contact_structure": "CrSi₂ type", "contact_space_group": "P6_222", "spin": "none, so any magnetic order is left out", "terminating_element": null, "segregated_element": null, "method": "Periodic cells of alternating semiconductor and contact, each with two interfaces and its own orientation of the contact, which takes the strain. The learned potential PET-MAD chose each cell's endings and arrangement. Our DFT code then relaxed all but the semiconductor's middle in r²SCAN (with that build's own PAW datasets, at 540 eV). That build's own runs of the bulk crystals set its energies and levels against tables of the crystals' lattices, energies of formation and HSE06 band edges. Those tables and the comparison with measurements were made beforehand, with older builds of our DFT code. A barrier joins r²SCAN's Fermi level to the bulk's HSE06 band edges through the electrostatic potential in that middle, with spin–orbit coupling in the valence edge. It and the interface energy are means of the cell's two interfaces. The interface energy is against the bulk semiconductor and the strained contact, whose strain energy is the learned potential's, at the chemical potentials given, which are in the middle of any range that is left free, and against the pure element for any added atoms. That with no reservoir has each cell at the potentials that favour it least, of those that the two crystals allow. A relaxation has settled once its forces are under 0.12 eV/Å and the next step promises under 0.03 eV, or once they are under 0.35 eV/Å and two steps have gained under 0.03 eV.", "check_against_measurements": {"summary": "This method failed its comparison with measurements on such contacts. Against published electron barriers of 28 contacts on ZnO and β-Ga₂O₃, it was 0.57 eV off (root mean square), and 0.28 eV too low on average. The difference between two contacts was 0.75 eV off, which is worse than the 0.25 eV of predicting none, as it makes barriers vary with the metal far more than measured ones do. Compounds and interface energies are unchecked. That comparison came before the search was made to favour stoichiometric faces, and a rerun of most of its cases was still worse than predicting none. The calculated gaps of ZnO and β-Ga₂O₃ are only 2.50 and 4.19 eV, against a measured 3.35 (as quoted in Allen's thesis, University of Canterbury, 2008) and 4.88 (as quoted by Mock et al., Physical Review B 96, 245205, 2017), so hole barriers are probably too low. So these values are this method's, and aren't known to be a real contact's.", "properties": {}}, "notes": ["with one cell, the barrier is that of the arrangement found, and another search could give a different one", "every interface is clean and at 0 K; the search lets the outer 3 to 4 Å of each crystal mix, which for a reactive metal can take up most or all of the contact, as that may be only 11 Å thick", "the search is short and can miss the lowest arrangement, and the barriers have no image lowering or band bending", "the k-mesh is shifted to leave out the zone's centre, so states at a band's very edge aren't sampled; a negative barrier means that the Fermi level lies in the band, and its size is rough", "VASP supplied the band edges' small steps from the k-mesh to the true extrema, and the spin–orbit shift", "in choosing the cells, any more or less O than a stoichiometric face has was priced at whichever end of the semiconductor's range of chemical potentials favours it least"], "caution": "Some of these results are doubtful; see the notes after them.", "electron_barrier_eV": 0.06, "hole_barrier_eV": 4.57, "hse06_band_gap_eV": 4.62, "interface_energy_J_per_m2": null, "interface_energy_with_no_reservoir_J_per_m2": null, "values_are": "means over the cells", "cells_without_a_result": 0, "barrier_standard_error_eV": 0.27, "barrier_standard_error_is": "from the 0.27 eV by which such a contact's cells usually scatter", "chemical_potentials_against_the_elements_eV": {"Ga": -2.59, "O": -1.72, "V": -0.7, "Si": -0.35}, "cells": [{"contact_face": "(0001)", "contact_strains_percent": [-4.7, -4.7], "area_angstrom2": 64.5, "formula": "Ga60O90Si76V36", "electron_barrier_eV": 0.06, "hole_barrier_eV": 4.57, "interface_energy_J_per_m2": null, "k_mesh": [4, 4, 1], "largest_force_eV_per_angstrom": 0.086, "relaxation_settled": true, "thickest_mixed_layer_angstrom": 0.2, "contact_atoms": 112, "contact_atoms_over_3.6_angstrom_from_the_semiconductors": 85, "structure_from_the_learned_potential": {"lattice_angstrom": [[-0.0, 8.633, 0.0], [-7.476, -4.317, 0.0], [-3.361, -2.786, 44.166]], "species": ["Si", "Si", "V", "V", "V", "Si", "Si", "V", "Si", "Si", "Si", "Si", "V", "Si", "Si", "Si", "V", "Si", "Si", "Si", "Si", "Si", "V", "V", "Ga", "Ga", "Si", "Ga", "Si", "O", "O", "O", "O", "O", "O", "O", "O", "O", "Ga", "Ga", "Ga", "Ga", "Ga", "Ga", "O", "O", "O", "O", "O", "O", "O", "O", "O", "Ga", "Ga", "Ga", "Ga", "Ga", "Ga", "O", "O", "O", "O", "O", "O", "O", "O", "O", "Ga", "Ga", "Ga", "Ga", "Ga", "Ga", "O", "O", "O", "O", "O", "O", "O", "O", "O", "Ga", "Ga", "Ga", "Ga", "Ga", "Ga", "O", "O", "O", "O", "O", "O", "O", "O", "O", "Ga", "Ga", "Ga", "Ga", "Ga", "Ga", "O", "O", "O", "O", "O", "O", "O", "O", "O", "Ga", "Ga", "Ga", "Ga", "Ga", "Ga", "O", "O", "O", "O", "O", "O", "O", "O", "O", "Ga", "Ga", "Ga", "Ga", "Ga", "Ga", "O", "O", "O", "O", "O", "O", "O", "O", "O", "Ga", "Ga", "Ga", "Ga", "Ga", "Ga", "O", "O", "O", "O", "O", "O", "O", "O", "O", "Ga", "Ga", "Ga", "Ga", "Ga", "Ga", "O", "O", "O", "O", "O", "O", "O", "O", "O", "Si", "Ga", "Si", "Ga", "Ga", "V", "V", "Si", "Si", "Si", "Si", "Si", "V", "Si", "Si", "Si", "V", "Si", "Si", "Si", "Si", "Si", "V", "Si", "V", "V", "V", "Si", "Si", "Si", "Si", "Si", "Si", "Si", "Si", "Si", "Si", "V", "V", "V", "V", "Si", "Si", "Si", "Si", "V", "V", "V", "V", "Si", "Si", "Si", "Si", "Si", "Si", "Si", "Si", "Si", "Si", "Si", "Si", "V", "V", "V", "V", "Si", "Si", "Si", "Si", "Si", "Si", "Si", "Si", "V", "V", "V", "V", "Si", "Si", "Si", "Si", "V", "V", "V", "V", "Si", "Si", "Si", "Si"], "cartesian_positions_angstrom": [[-4.737, 3.65, -16.799], [-2.206, 3.69, -16.801], [-7.207, -0.647, -16.796], [-3.485, 5.823, -16.783], [-3.47, 1.506, -16.781], [-0.985, 5.812, -16.783], [-5.955, 1.525, -16.761], [-7.222, 3.666, -16.752], [-4.711, -0.679, -16.75], [-2.232, -0.627, -16.735], [-0.991, 1.481, -16.7], [-5.965, -2.783, -16.702], [-3.442, 3.689, -14.746], [-5.972, -0.678, -14.678], [-2.224, 5.819, -14.659], [-1.004, 3.67, -14.662], [-7.208, 1.497, -14.652], [-4.708, 1.574, -14.634], [-5.906, 3.676, -14.628], [-1.001, 7.973, -14.604], [-2.261, 1.524, -14.542], [-4.704, 5.808, -14.514], [-7.234, -2.816, -14.495], [-3.495, -0.659, -14.483], [-4.785, 0.22, -12.358], [-2.843, 4.121, -12.354], [-7.423, -1.515, -12.305], [-7.312, 4.338, -12.269], [-2.562, -1.341, -12.226], [-6.69, -0.031, -11.759], [-1.719, 5.883, -11.73], [-1.452, 2.898, -11.476], [-1.664, -0.12, -11.402], [-6.602, 2.877, -11.347], [-4.124, 1.55, -11.259], [-4.245, 4.315, -11.154], [-6.711, -2.513, -11.083], [-3.791, -1.434, -11.032], [-0.079, 5.758, -10.59], [-2.452, 1.47, -10.437], [-4.934, 5.777, -10.289], [-5.021, 2.88, -10.095], [-7.426, -1.498, -9.488], [-2.581, -1.401, -9.424], [-0.797, 4.441, -9.198], [-6.014, 1.438, -9.132], [-3.235, 2.747, -9.071], [-0.792, 7.049, -9.068], [-0.996, 1.376, -9.035], [-5.758, 4.45, -9.022], [-5.658, -1.507, -8.955], [-3.268, 0.206, -8.933], [-3.478, 5.729, -8.879], [-2.518, 4.25, -8.157], [-7.433, 4.279, -8.152], [-5.024, 0.117, -8.135], [-0.009, 5.771, -7.625], [-2.51, 1.437, -7.541], [-4.968, 5.753, -7.459], [-1.703, 2.998, -6.813], [-6.538, 0.003, -6.823], [-1.731, 5.618, -6.806], [-6.724, 3.001, -6.788], [-1.509, -0.02, -6.784], [-6.735, -2.981, -6.777], [-4.252, 1.33, -6.75], [-4.002, 4.286, -6.728], [-4.21, -1.288, -6.73], [0.003, 2.897, -5.882], [-2.474, -1.454, -5.888], [-5.008, 2.875, -5.885], [-4.96, -0.004, -5.292], [-7.492, -4.31, -5.307], [-2.502, 4.313, -5.301], [-3.229, -0.124, -4.505], [-0.766, 1.575, -4.521], [-3.468, 2.867, -4.511], [-5.75, 4.196, -4.521], [-3.251, 5.882, -4.512], [-5.961, -1.437, -4.52], [-0.759, 4.193, -4.525], [-5.75, 1.56, -4.519], [-0.974, 7.184, -4.52], [-2.492, 1.439, -3.657], [-4.984, -2.878, -3.657], [-0.0, 5.755, -3.657], [-0.0, 2.878, -3.064], [-2.492, -1.439, -3.064], [-4.984, 2.878, -3.064], [-6.72, 0.128, -2.24], [-1.736, 2.75, -2.24], [-6.498, -2.878, -2.24], [-1.736, 0.128, -2.24], [-4.228, -1.567, -2.24], [-1.513, 5.755, -2.24], [-4.228, 4.445, -2.24], [-6.72, 2.75, -2.24], [-4.005, 1.439, -2.24], [-4.984, 0.0, -1.417], [-7.476, -4.316, -1.417], [-2.492, 4.316, -1.417], [-2.492, 1.439, -0.823], [-4.984, 5.755, -0.823], [-7.476, 1.439, -0.823], [-0.757, 1.311, -0.0], [-5.741, -1.311, -0.0], [-0.979, 4.316, -0.0], [-3.249, 5.627, -0.0], [-0.757, 7.322, -0.0], [-3.471, -0.0, -0.0], [-5.741, 1.311, -0.0], [-3.249, 3.006, -0.0], [-5.963, 4.316, -0.0], [-0.0, 2.878, 0.823], [-2.492, -1.439, 0.823], [-4.984, 2.878, 0.823], [-4.984, 0.0, 1.417], [-7.476, -4.316, 1.417], [-2.492, 4.316, 1.417], [-4.228, 1.567, 2.24], [-6.72, -0.128, 2.24], [-4.005, -1.439, 2.24], [-6.72, -2.75, 2.24], [-1.736, -0.128, 2.24], [-6.498, 2.878, 2.24], [-1.736, 5.884, 2.24], [-4.228, 4.188, 2.24], [-1.513, 2.878, 2.24], [-2.492, 1.439, 3.064], [-4.984, -2.878, 3.064], [-0.0, 5.755, 3.064], [-0.0, 2.878, 3.657], [-2.492, -1.439, 3.657], [-4.984, 2.878, 3.657], [-5.756, -1.534, 4.566], [-3.255, 0.114, 4.522], [-5.977, 1.437, 4.551], [-0.771, 7.052, 4.5], [-5.718, 4.449, 4.49], [-0.971, 1.454, 4.515], [-3.256, 2.74, 4.516], [-0.75, 4.42, 4.568], [-3.466, 5.773, 4.522], [-4.979, 0.016, 5.364], [-7.468, -4.326, 5.246], [-2.507, 4.32, 5.305], [-2.513, 1.396, 5.881], [-4.907, -2.828, 5.905], [-0.071, 5.765, 5.93], [-6.74, 3.012, 6.689], [-6.645, -3.039, 6.682], [-4.244, 1.302, 6.75], [-3.984, 4.315, 6.741], [-1.503, 0.051, 6.755], [-1.803, 3.004, 6.759], [-1.76, 5.635, 6.819], [-4.27, -1.304, 6.902], [-6.532, 0.032, 6.944], [-0.036, 2.81, 7.217], [-5.016, 2.876, 7.341], [-2.518, -1.331, 7.777], [-7.422, 4.331, 8.085], [-2.487, 4.309, 8.157], [-5.046, 0.094, 8.348], [-0.494, 1.777, 8.821], [-5.634, 4.235, 8.875], [-0.948, 7.355, 8.906], [-3.315, 0.009, 9.056], [-3.119, 5.835, 9.116], [-5.626, 1.752, 9.148], [-3.424, 2.933, 9.176], [-0.812, 4.227, 9.274], [-5.875, -1.281, 9.611], [-4.969, 3.063, 9.978], [-2.474, 1.338, 10.057], [-0.103, 2.892, 10.072], [-4.75, 5.749, 10.117], [-1.177, 6.043, 10.176], [-1.229, 1.978, 12.254], [-4.966, 4.12, 12.259], [-7.468, 4.08, 12.274], [-2.473, 4.143, 12.349], [-3.743, 1.952, 12.363], [-6.24, 1.95, 12.38], [-2.448, -0.239, 12.414], [-4.981, -0.219, 12.409], [-3.673, 6.297, 12.433], [-7.475, -0.162, 12.45], [-6.24, -2.39, 12.45], [-1.219, 6.263, 12.57], [-0.614, 0.869, 14.465], [-1.838, 3.039, 14.484], [-4.361, 3.029, 14.499], [-5.566, 5.193, 14.531], [-5.573, 0.904, 14.536], [-3.106, 0.889, 14.536], [-4.367, -1.298, 14.548], [-6.842, 3.044, 14.56], [-6.831, -1.29, 14.569], [-3.097, 5.186, 14.572], [-1.845, 7.395, 14.592], [-0.616, 5.157, 14.601], [-1.843, 5.171, 16.705], [-5.572, 3.015, 16.678], [-1.834, 0.857, 16.67], [-5.577, -1.305, 16.699], [-4.356, 0.903, 16.685], [-0.629, 3.058, 16.683], [-4.362, 5.218, 16.693], [-0.615, 7.377, 16.699], [-3.102, -1.278, 16.7], [-6.841, -3.436, 16.684], [-3.099, 3.036, 16.682], [-6.834, 0.878, 16.699], [-3.75, 6.273, 18.835], [-7.486, 4.119, 18.83], [-3.747, 1.958, 18.824], [-7.488, -0.204, 18.83], [-4.968, -0.2, 18.832], [-1.231, 1.957, 18.831], [-4.969, 4.116, 18.831], [-1.23, 6.274, 18.834], [-2.447, -0.195, 18.828], [-6.19, -2.36, 18.832], [-2.452, 4.113, 18.833], [-6.186, 1.962, 18.83], [-4.359, -1.302, 20.974], [-0.62, 0.855, 20.973], [-4.357, 3.013, 20.968], [-0.62, 5.172, 20.971], [-1.842, 7.378, 20.973], [-5.577, 5.218, 20.976], [-1.84, 3.06, 20.973], [-5.579, 0.902, 20.97], [-3.1, 5.195, 20.975], [-6.839, 3.037, 20.973], [-3.1, 0.879, 20.973], [-6.838, -1.28, 20.974], [-1.839, 5.173, 23.115], [-5.576, 3.016, 23.11], [-1.842, 0.855, 23.119], [-5.579, -1.303, 23.118], [-4.36, 0.9, 23.11], [-0.622, 3.058, 23.113], [-4.356, 5.222, 23.121], [-0.621, 7.377, 23.114], [-3.1, -1.279, 23.118], [-6.838, -3.437, 23.116], [-3.1, 3.038, 23.113], [-6.838, 0.879, 23.113], [-3.751, 6.278, 25.276], [-7.488, 4.117, 25.255], [-3.75, 1.957, 25.241], [-7.487, -0.203, 25.248], [-4.966, -0.203, 25.256], [-1.231, 1.958, 25.256], [-4.969, 4.118, 25.254], [-1.233, 6.276, 25.255], [-2.444, -0.21, 25.265], [-6.184, -2.362, 25.262], [-2.452, 4.121, 25.259], [-6.189, 1.962, 25.248]]}, "structure_relaxed_in_r2scan": {"lattice_angstrom": [[0.0, 8.633, 0.0], [-7.476, -4.317, 0.0], [-3.345, -2.766, 44.187]], "species": ["Si", "Si", "V", "V", "V", "Si", "Si", "V", "Si", "Si", "Si", "Si", "V", "Si", "Si", "Si", "V", "Si", "Si", "Si", "Si", "Si", "V", "V", "Ga", "Ga", "Si", "Ga", "Si", "O", "O", "O", "O", "O", "O", "O", "O", "O", "Ga", "Ga", "Ga", "Ga", "Ga", "Ga", "O", "O", "O", "O", "O", "O", "O", "O", "O", "Ga", "Ga", "Ga", "Ga", "Ga", "Ga", "O", "O", "O", "O", "O", "O", "O", "O", "O", "Ga", "Ga", "Ga", "Ga", "Ga", "Ga", "O", "O", "O", "O", "O", "O", "O", "O", "O", "Ga", "Ga", "Ga", "Ga", "Ga", "Ga", "O", "O", "O", "O", "O", "O", "O", "O", "O", "Ga", "Ga", "Ga", "Ga", "Ga", "Ga", "O", "O", "O", "O", "O", "O", "O", "O", "O", "Ga", "Ga", "Ga", "Ga", "Ga", "Ga", "O", "O", "O", "O", "O", "O", "O", "O", "O", "Ga", "Ga", "Ga", "Ga", "Ga", "Ga", "O", "O", "O", "O", "O", "O", "O", "O", "O", "Ga", "Ga", "Ga", "Ga", "Ga", "Ga", "O", "O", "O", "O", "O", "O", "O", "O", "O", "Ga", "Ga", "Ga", "Ga", "Ga", "Ga", "O", "O", "O", "O", "O", "O", "O", "O", "O", "Si", "Ga", "Si", "Ga", "Ga", "V", "V", "Si", "Si", "Si", "Si", "Si", "V", "Si", "Si", "Si", "V", "Si", "Si", "Si", "Si", "Si", "V", "Si", "V", "V", "V", "Si", "Si", "Si", "Si", "Si", "Si", "Si", "Si", "Si", "Si", "V", "V", "V", "V", "Si", "Si", "Si", "Si", "V", "V", "V", "V", "Si", "Si", "Si", "Si", "Si", "Si", "Si", "Si", "Si", "Si", "Si", "Si", "V", "V", "V", "V", "Si", "Si", "Si", "Si", "Si", "Si", "Si", "Si", "V", "V", "V", "V", "Si", "Si", "Si", "Si", "V", "V", "V", "V", "Si", "Si", "Si", "Si"], "cartesian_positions_angstrom": [[-4.754, 3.668, -16.795], [-2.218, 3.68, -16.8], [-7.221, -0.637, -16.784], [-3.508, 5.821, -16.778], [-3.476, 1.523, -16.785], [-1.02, 5.82, -16.807], [-5.954, 1.52, -16.796], [-7.236, 3.66, -16.722], [-4.728, -0.669, -16.717], [-2.257, -0.627, -16.7], [-1.002, 1.488, -16.687], [-5.985, -2.778, -16.677], [-3.457, 3.699, -14.759], [-6.012, -0.641, -14.611], [-2.234, 5.849, -14.659], [-0.992, 3.722, -14.586], [-7.222, 1.542, -14.757], [-4.731, 1.558, -14.624], [-5.922, 3.702, -14.57], [-1.005, 7.975, -14.542], [-2.299, 1.554, -14.548], [-4.683, 5.821, -14.498], [-7.256, -2.777, -14.439], [-3.51, -0.66, -14.412], [-4.776, 0.174, -12.285], [-2.962, 3.98, -12.376], [-7.422, -1.59, -12.299], [-7.295, 4.279, -12.304], [-2.597, -1.364, -12.221], [-6.708, -0.112, -11.598], [-1.773, 5.898, -11.59], [-1.425, 2.843, -11.359], [-1.737, -0.19, -11.24], [-6.629, 2.872, -11.234], [-4.158, 1.525, -11.159], [-4.253, 4.265, -11.082], [-6.69, -2.578, -11.049], [-3.875, -1.456, -11.034], [-0.104, 5.711, -10.626], [-2.462, 1.448, -10.403], [-4.939, 5.759, -10.275], [-5.05, 2.856, -10.044], [-7.447, -1.492, -9.577], [-2.529, -1.392, -9.544], [-0.786, 4.445, -9.128], [-6.0, 1.429, -9.046], [-3.228, 2.732, -8.998], [-0.786, 7.052, -8.971], [-0.988, 1.39, -8.968], [-5.737, 4.453, -8.94], [-5.701, -1.525, -8.897], [-3.249, 0.165, -8.879], [-3.453, 5.763, -8.864], [-2.514, 4.271, -8.165], [-7.44, 4.283, -8.142], [-5.008, 0.086, -8.133], [0.004, 5.767, -7.633], [-2.504, 1.447, -7.539], [-4.977, 5.752, -7.478], [-1.711, 3.01, -6.753], [-6.52, 0.014, -6.756], [-1.712, 5.606, -6.745], [-6.73, 3.001, -6.735], [-1.512, -0.001, -6.718], [-6.725, -2.991, -6.712], [-4.24, 1.321, -6.707], [-4.001, 4.298, -6.696], [-4.223, -1.305, -6.68], [0.008, 2.897, -5.885], [-2.475, -1.456, -5.899], [-5.005, 2.877, -5.894], [-4.966, -0.001, -5.3], [-7.489, -4.31, -5.31], [-2.494, 4.314, -5.314], [-3.24, -0.128, -4.47], [-0.758, 1.574, -4.48], [-3.468, 2.875, -4.481], [-5.75, 4.19, -4.482], [-3.242, 5.879, -4.477], [-5.962, -1.429, -4.477], [-0.759, 4.189, -4.486], [-5.742, 1.563, -4.479], [-0.978, 7.19, -4.484], [-2.492, 1.439, -3.657], [-4.984, -2.878, -3.657], [0.0, 5.755, -3.657], [0.0, 2.878, -3.064], [-2.492, -1.439, -3.064], [-4.984, 2.878, -3.064], [-6.72, 0.128, -2.24], [-1.736, 2.75, -2.24], [-6.498, -2.878, -2.24], [-1.736, 0.128, -2.24], [-4.228, -1.567, -2.24], [-1.513, 5.755, -2.24], [-4.228, 4.445, -2.24], [-6.72, 2.75, -2.24], [-4.005, 1.439, -2.24], [-4.984, 0.0, -1.417], [-7.476, -4.316, -1.417], [-2.492, 4.316, -1.417], [-2.492, 1.439, -0.823], [-4.984, 5.755, -0.823], [-7.476, 1.439, -0.823], [-0.757, 1.311, 0.0], [-5.741, -1.311, 0.0], [-0.979, 4.316, 0.0], [-3.249, 5.627, 0.0], [-0.757, 7.322, 0.0], [-3.471, 0.0, 0.0], [-5.741, 1.311, 0.0], [-3.249, 3.006, 0.0], [-5.963, 4.316, 0.0], [0.0, 2.878, 0.823], [-2.492, -1.439, 0.823], [-4.984, 2.878, 0.823], [-4.984, 0.0, 1.417], [-7.476, -4.316, 1.417], [-2.492, 4.316, 1.417], [-4.228, 1.567, 2.24], [-6.72, -0.128, 2.24], [-4.005, -1.439, 2.24], [-6.72, -2.75, 2.24], [-1.736, -0.128, 2.24], [-6.498, 2.878, 2.24], [-1.736, 5.884, 2.24], [-4.228, 4.188, 2.24], [-1.513, 2.878, 2.24], [-2.492, 1.439, 3.064], [-4.984, -2.878, 3.064], [0.0, 5.755, 3.064], [0.0, 2.878, 3.657], [-2.492, -1.439, 3.657], [-4.984, 2.878, 3.657], [-5.746, -1.538, 4.515], [-3.258, 0.117, 4.486], [-5.978, 1.427, 4.508], [-0.765, 7.052, 4.466], [-5.734, 4.448, 4.452], [-0.976, 1.444, 4.471], [-3.246, 2.751, 4.47], [-0.751, 4.429, 4.516], [-3.477, 5.769, 4.482], [-4.978, 0.007, 5.377], [-7.477, -4.326, 5.257], [-2.502, 4.327, 5.304], [-2.515, 1.398, 5.883], [-4.93, -2.842, 5.9], [-0.059, 5.757, 5.934], [-6.722, 3.001, 6.652], [-6.673, -3.019, 6.651], [-4.248, 1.314, 6.692], [-3.998, 4.308, 6.687], [-1.508, 0.023, 6.7], [-1.789, 2.995, 6.714], [-1.765, 5.617, 6.756], [-4.269, -1.307, 6.822], [-6.522, 0.016, 6.891], [-0.044, 2.82, 7.308], [-4.996, 2.864, 7.38], [-2.551, -1.34, 7.761], [-7.445, 4.304, 8.071], [-2.498, 4.3, 8.133], [-5.098, 0.066, 8.391], [-0.565, 1.689, 8.805], [-5.681, 4.187, 8.832], [-0.97, 7.306, 8.847], [-3.339, 0.007, 8.988], [-3.15, 5.836, 9.028], [-5.67, 1.724, 9.122], [-3.507, 2.916, 9.05], [-0.832, 4.147, 9.181], [-5.956, -1.367, 9.452], [-5.008, 3.041, 9.975], [-2.506, 1.306, 10.078], [-0.168, 2.824, 10.069], [-4.763, 5.696, 10.072], [-1.194, 6.07, 10.204], [-1.203, 2.014, 12.219], [-4.971, 4.156, 12.189], [-7.466, 4.093, 12.286], [-2.472, 4.176, 12.358], [-3.742, 1.963, 12.319], [-6.228, 2.008, 12.406], [-2.459, -0.198, 12.394], [-4.954, -0.17, 12.499], [-3.679, 6.316, 12.457], [-7.419, -0.15, 12.416], [-6.22, -2.317, 12.422], [-1.214, 6.29, 12.592], [-0.605, 0.914, 14.478], [-1.84, 3.058, 14.501], [-4.356, 3.073, 14.489], [-5.572, 5.215, 14.528], [-5.58, 0.945, 14.566], [-3.102, 0.925, 14.531], [-4.361, -1.273, 14.579], [-6.849, 3.07, 14.565], [-6.834, -1.261, 14.58], [-3.089, 5.222, 14.585], [-1.845, 7.421, 14.602], [-0.612, 5.188, 14.608], [-1.848, 5.204, 16.714], [-5.565, 3.054, 16.693], [-1.835, 0.892, 16.677], [-5.584, -1.274, 16.707], [-4.345, 0.934, 16.691], [-0.625, 3.084, 16.694], [-4.365, 5.24, 16.707], [-0.605, 7.41, 16.707], [-3.1, -1.25, 16.714], [-6.838, -3.404, 16.712], [-3.099, 3.066, 16.705], [-6.829, 0.911, 16.715], [-3.743, 6.3, 18.85], [-7.481, 4.146, 18.852], [-3.742, 1.985, 18.843], [-7.48, -0.175, 18.846], [-4.966, -0.169, 18.84], [-1.227, 1.987, 18.85], [-4.966, 4.145, 18.86], [-1.227, 6.304, 18.847], [-2.45, -0.162, 18.843], [-6.188, -2.328, 18.851], [-2.452, 4.142, 18.848], [-6.187, 1.995, 18.844], [-4.351, -1.264, 20.994], [-0.616, 0.892, 20.994], [-4.35, 3.047, 20.992], [-0.614, 5.207, 20.991], [-1.843, 7.4, 20.992], [-5.577, 5.243, 20.996], [-1.842, 3.081, 20.991], [-5.581, 0.923, 20.988], [-3.096, 5.225, 20.989], [-6.835, 3.066, 20.992], [-3.097, 0.906, 20.993], [-6.834, -1.25, 20.993], [-1.84, 5.204, 23.135], [-5.576, 3.046, 23.132], [-1.844, 0.88, 23.141], [-5.582, -1.277, 23.14], [-4.354, 0.923, 23.132], [-0.616, 3.082, 23.132], [-4.347, 5.249, 23.141], [-0.612, 7.403, 23.137], [-3.097, -1.252, 23.144], [-6.834, -3.41, 23.133], [-3.095, 3.064, 23.133], [-6.836, 0.906, 23.133], [-3.738, 6.302, 25.312], [-7.479, 4.15, 25.282], [-3.74, 1.98, 25.265], [-7.48, -0.181, 25.269], [-4.962, -0.184, 25.279], [-1.229, 1.982, 25.272], [-4.965, 4.15, 25.269], [-1.227, 6.308, 25.275], [-2.445, -0.183, 25.301], [-6.185, -2.342, 25.288], [-2.456, 4.155, 25.284], [-6.194, 1.993, 25.272]]}}], "notes_on_the_results": {"why_null": "Values of interface_energy_J_per_m2 and interface_energy_with_no_reservoir_J_per_m2 that aren't known to be sound are left out.", "notes": ["at electron barriers under 0.27 eV the Fermi level is inside r²SCAN's own conduction band, whose electrons may hold the barrier up", "the search could add or remove atoms at the chemical potentials given, as if from a reservoir"]}, "run_times": ["structure search with the learned potential PET-MAD (262 atoms): 1,153 s on 16 vCPUs (AMD EPYC).", "r²SCAN relaxation of a contact's cell in our DFT code (262 atoms): 432 s on 32 vCPUs (Intel Xeon).", "r²SCAN single point of a contact's cell in our DFT code (262 atoms): 639 s on 32 vCPUs (Intel Xeon).", "r²SCAN single point of the bulk semiconductor in our DFT code (10 atoms): 3 s on 16 vCPUs (AMD EPYC).", "r²SCAN single points of the bulk references in our DFT code, 5 runs (1 to 10 atoms): 3 to 55 s each on 8 vCPUs (AMD EPYC, Intel Xeon).", "r²SCAN single points of the bulk references in our DFT code (2 atoms): 5 s on 16 vCPUs (AMD EPYC)."]}